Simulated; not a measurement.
{"material": "amorphous SiO₂/largely crystalline HfO₂ with an oxide layer of 75% Nb and 25% Al", "family": "dipole layers between amorphous silica and largely crystalline hafnia", "design": {"dopant": "Nb", "codopant": "Al", "share": 25}, "added_cations_1e14_per_cm2": {"Al": 1.81, "Nb": 5.44}, "method": "Learned potentials made this structure. NEP89 quenched the two films, and PET-MAD relaxed them, and then, with every mass set to 25 u, melted the middle of the stack at 5000 K, held it at 3200 K for 4.5 ps, cooled it to 1400 K in 9 ps and then to 100 K, and relaxed it. r²SCAN in our DFT code at 500 eV (PAW, Γ point, dipole correction) then relaxed it for up to 12 steps, towards 0.12 eV/Å. Atoms tagged 0 stayed where the potentials put them, and those tagged 2 moved as one body. The undoped stacks' and crystalline oxides' values were calculated beforehand in our DFT code, with the same PAW files. A threshold shift is the vacuum step of a blank, which is the same stack with a layer of HfO₂, less this stack's.", "check_against_measurements": {"summary": "This method missed its check against measured shifts twice. At first, against the stack with no layer, only three of La, Al, Y, Mg and Sc had the right sign, where four were asked. The blank was brought in after that, and Ti, Ta, Sr and three lanthanides were tried, the last with Y standing in for them in the melt. Differences between layers were then 0.32 V off (root mean square), where 0.25 was allowed and predicting no change gives 0.44. Against the blank, ten of the 11 shifts were too negative, and two of the three measured as positive weren't reproduced. The most negative shift was about twice the largest reported for it, and for the four new elements with negative measured shifts, differences were no better than predicting none. So the check supports a large change's direction, and not its size. Most measured doses are unknown, and two values are inferred from abstracts. The other elements, and the gap, thickness and energy, are unchecked.", "properties": {"threshold shift": {"bar": "missed, with differences between layers 0.32 V off, where 0.25 was allowed and predicting no change gives 0.44, and two of three measured positive shifts not reproduced", "least_change_taken_as_resolved": "0.75 V"}}}, "limits": "There is no silicon channel, gate metal or fixed charge, and the layer was put at the interface by hand. The potentials have no explicit long-range electrostatics. PET-MAD's energies favour large dipoles more than r²SCAN's do, so it probably exaggerates differences between layers. The slab's free faces can set its gap. The melt's height is fixed by an assumed volume for each oxide, which the added thickness mostly repeats.", "zero_of_the_shifts": "The blank only adds HfO₂ to HfO₂, which should shift nothing, yet its vacuum step lies 0.26 ± 0.05 V from that of the stack with no layer, for an unknown cause. So the zero of these shifts is unsure by about that much, and those from the blank were mostly more negative than the measured ones. This layer's mean shift is negative from the blank and positive from the stack with no layer, so the calculation doesn't show which way it moves a threshold.", "cells": 127, "threshold_shift_V": {"mean": -0.023, "standard_error": 0.067}, "added_thickness_angstrom": {"mean": 3.06, "standard_error": 0.022}, "slab_gap_r2SCAN_plus_HSE06_opening_eV": {"mean": 4.222, "standard_error": 0.034}, "energy_per_cation_from_crystalline_oxide_eV": {"mean": 0.061, "standard_error": 0.031}, "single_cells_shifts_V": [1.16, -1.33, -0.08, -0.96, -0.4, 0.92, 0.98, -0.69, 0.26, -0.2, 0.12, -0.93, -0.18, 0.52, 1.09, 0.35, -0.2, -0.05, 0.15, -1.46, 0.76, -0.08, 0.4, 0.03, 0.81, -0.05, -0.97, -1.37, -0.51, 0.82, -0.33, 0.07, -0.62, 0.41, -1.4, 1.72, -0.88, -0.09, -0.0, -0.93, 0.55, 0.11, -0.86, -0.96, 0.01, -0.87, 0.68, 0.91, -0.56, -0.08, 0.26, -0.45, 0.2, 1.31, 1.56, 0.09, -0.72, 0.53, 0.09, -0.43, 0.78, -0.84, -1.05, 0.16, -0.48, 0.51, 0.21, -0.5, 0.52, 0.6, 0.89, 1.54, -0.49, 0.65, -0.94, -1.16, -0.48, -0.83, 0.01, 0.37, 0.42, 0.07, 0.85, -0.82, -0.51, -0.04, 0.78, -0.04, -0.26, 0.73, -0.1, 2.43, 0.76, 0.25, 0.54, -1.36, -1.91, 0.07, -1.66, 0.33, -0.99, 0.3, -1.18, -0.11, 0.33, 0.07, -0.36, -0.22, 0.25, 0.72, -0.18, -0.73, 0.39, 0.71, 0.01, -0.41, -0.89, 0.35, 0.12, 0.4, -0.49, 0.82, -0.86, -0.48, -0.65, 0.58, 1.34], "report": "Means over 127 cells, each ± its standard error. Learned potentials melted, quenched and relaxed them, and r²SCAN relaxed their middles further.\nLeft out: 1 because the gap was under 0.2 eV.\nThreshold shift from the blank: −0.02 ± 0.07 V. Single cells scatter by 0.76 V, with quartiles of −0.51, +0.01 and +0.52 V.\nThat is a dipole of −0.01 ± 0.02 D for each added cation, counted positive where the hafnia's side is positive.\nFrom the stack with no layer, the shift would be +0.24 ± 0.07 V. The check against measurements didn't settle which zero is better. The two zeros give opposite signs here.\nFormal ionic charges on the same atoms, with no electronic screening, would give −0.30 ± 0.35 V from the blank.\nIn 4 of the cells, HSE06 at fixed atoms moves the shift by −0.01 ± 0.03 V. That isn't included.\nMeasured with Al alone, in other stacks: +40 mV for each 10¹⁴/cm² (Suarez-Segovia et al., IEEE Electron Device Letters), and +0.12 V for 0.56 nm of its oxide (Zheng et al., IEEE Transactions on Electron Devices, 2022).\nNo measured shift was compared for Nb.\nAl: effective coordination number 4.2, with Al–O bonds of 1.79 Å. Of its oxygens, 27% also bind Si and 47% Hf. Its depths have a standard deviation of 2.3 Å.\nNb: effective coordination number 4.6, with Nb–O bonds of 1.91 Å. Of its oxygens, 25% also bind Si and 54% Hf. Its depths have a standard deviation of 1.6 Å.\nAgainst the stack with no layer, Si–O–Si bridges change by −0.7 ± 0.2 a cell, and oxygens on just one Si by +1.4 ± 0.4. Against the blank, whose HfO₂ itself opens about two bridges, they change by +1.3 ± 0.2 and −2.6 ± 0.4.\nThickness added to the stack with no layer: +3.06 ± 0.02 Å. The melt was held 2.88 Å taller, by an assumed 39.7 Å³ for each added cation with its oxygen, so this thickness mostly repeats an input.\nGap of the whole slab: 4.22 ± 0.03 eV, against 5.09 in the blank. It is r²SCAN's mean of 3.14 eV, plus the 1.09 eV that HSE06 adds in 4 of the cells.\nIn r²SCAN the highest filled state lies 95% on O, with 35% in the two unmelted outer layers. In r²SCAN the lowest empty state lies 63% on Nb, 32% on O, with 2% in the two unmelted outer layers. A state's shares are as our DFT code divides it among the atoms, and another division would give other shares.\nEnergy to take in a cation from Al₂O₃ (space group 167, relaxed in r²SCAN in VASP) and Nb₂O₅ (space group 15, relaxed in r²SCAN in VASP): +0.06 ± 0.03 eV. It includes what the fast quench leaves in the glass.\nr²SCAN's root mean square force on the melted atoms was 0.17 eV/Å before it relaxed them. The largest force left in a cell has a median of 0.10 eV/Å, and is at most 1.20.", "run_times": ["melt and quench of 2 cells with the learned potential PET-MAD, 64 runs (170 atoms): 2,141 to 6,332 s each on 4 vCPUs (AMD EPYC, Intel Xeon).", "r²SCAN relaxation in our DFT code, 128 runs (170 atoms): 119 to 1,205 s each on 16 vCPUs (AMD EPYC, Intel Xeon).", "HSE06 single point in our DFT code, 4 runs (170 atoms): 407 to 812 s each on 16 vCPUs (AMD EPYC)."]}